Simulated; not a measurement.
{"formula": "YbNi4Ga", "space_group": "Cmmm", "property": "plasma frequency and Fermi velocity", "method": {"name": "r²SCAN", "program": "The DFT code and BoltzTraP2 26.3.1", "known_error": "In our tests on 28 metals, its plasma frequencies missed the measured ones by 13% in the median and were mostly too high, most of all in the magnets Fe and FeSn, at 1.7 and 2.6 times the measured."}, "notes": ["These are the figures of the magnetic order that is given, and can change much with that order.", "The remaining notes are on the crystal's structure and ground state.", "One compound that might be among its lowest competing phases, Yb₂Ni₅Ga₅ (structure by analogy, space group Pm, with 36 atoms in its primitive cell), went uncalculated, so the energy above the hull may be too low.", "r²SCAN binds trivalent Yb too weakly, by about 0.6 eV for each Yb atom beyond its usual error, and divalent YbCl₂ by 0.4, in our tests against measurement. It also puts Yb's filled 4f levels too high, which narrows the gap of a compound of divalent Yb or closes it.", "r²SCAN can give a metal moments that are too large, or that the real one lacks, and can choose the wrong order."], "caution": "Some of these results are doubtful; see the notes after them.", "values": {"plasma_frequency_eV": null, "rms_fermi_velocity_1e5_m_per_s": null, "resistivity_times_mean_free_path_1e-16_ohm_m2": null}, "structure": {"cell": {"a": 4.925, "b": 8.418, "c": 3.955}, "sites": [["Yb", "2a", 0, 0, 0], ["Ni", "4f", 0.25, 0.25, 0.5], ["Ni", "4i", 0, 0.3291, 0], ["Ga", "2c", 0.5, 0, 0.5]], "relaxed_in": "r²SCAN", "starting_structure": "a guess, made by putting other elements into another crystal's structure, and relaxing or resizing it with learned potentials"}, "ground_state": {"method": "r²SCAN", "program": "dft", "energy_above_hull_meV_per_atom": 0, "magnetic_order": "antiferromagnetic"}, "notes_on_the_results": {"notes": ["The sums over the Fermi surface are at 300 K, without spin–orbit coupling, averaged over magnetic domains. The plasma frequency is Drude's, unscreened. All electrons are taken to have one mean free path λ, which isn't calculated. Correlations that make electrons heavier are left out. The figures below failed a check, so they are only a guide, and aren't given as values.", "The plasma frequency is 4.52 eV along b, 3.94 along a and 3.21 along c, with a root mean square of 3.93. The root-mean-square velocity is 2.24 × 10⁵ m/s. On their own k-mesh, these sums have 1.60 states per eV and atom at the Fermi level.", "The resistivity times λ is 7.17 × 10⁻¹⁶ Ω m² along b, 8.85 along a and 13.0 along c, with a harmonic mean of 9.10.", "These figures aren't settled: between the two densest k-meshes that were used, the lowest, the middle and the highest plasma frequency differ by 0.31, 0.21 and 0.27 eV, and their root mean square by 7%.", "These figures fail our check of the slopes at some points, where the interpolated ones are about 25% too steep."]}, "run_times": {"this_property": ["r²SCAN single point with band energies, 89 runs (12 atoms, 594 k-points, spin-polarised): from 30 s (bands at 143 k-points) to 2.2 min (bands at 348 k-points) on 16 vCPUs, summing to 80 min.", "BoltzTraP2, band interpolation and Boltzmann transport, 4 runs (12 atoms, 24 bands): from 5 s (143 irreducible k-points) to 41 s (2,748 irreducible k-points) on 4 vCPUs (AMD EPYC), summing to 60 s.", "BoltzTraP2, band interpolation and Boltzmann transport, 2 runs (12 atoms, 24 bands): 3.6 min (7,811 irreducible k-points) and 15 min (16,347 irreducible k-points) on 32 vCPUs.", "Together these used 32 vCPU-hours."]}}